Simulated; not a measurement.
{"formula": "ScFe4Al", "space_group": "F-43m", "property": "electric field gradients and quadrupole couplings", "method": {"name": "r²SCAN", "program": "dft", "known_error": "In our tests on 74 crystals, none a known magnet or with a U, 83 quadrupole couplings lay typically 10% from the measured ones, but small ones can be far off, and in four salts with nearly degenerate d orbitals Fe's Mössbauer splittings were mostly 1.6 to 3 times too large."}, "notes": ["The gradients are for atoms at rest. Vzz is the tensor's principal value of largest size.", "The gradients are those of the magnetic state, whose order, uneven filling of the orbitals or slight distortion can give a site a gradient or an asymmetry that the structure's symmetry forbids. Where it makes a site's atoms differ, the largest is given.", "The remaining notes are on the crystal's structure and ground state.", "r²SCAN puts the magnetic metals Cr, Fe and Co too low in energy beside many of their compounds, so one that has been made can seem unstable, most of all where that element is among its competing phases.", "r²SCAN can give a metal moments that are too large, or that the real one lacks, and can choose the wrong order."], "values": {"sites": {"Sc": {"Vzz_1e21_V_per_m2": 0.0}, "Fe": {"Vzz_1e21_V_per_m2": -7.98, "asymmetry": 0.0, "Vzz_axis": "along ⟨111⟩"}, "Al": {"Vzz_1e21_V_per_m2": 0.0}}}, "structure": {"cell": {"a": 6.909}, "sites": [["Sc", "4a", 0, 0, 0], ["Fe", "16e", 0.6251, 0.6251, 0.6251], ["Al", "4c", 0.25, 0.25, 0.25]], "relaxed_in": "r²SCAN", "starting_structure": "a calculated one from the Alexandria database"}, "ground_state": {"method": "r²SCAN", "program": "dft", "energy_above_hull_meV_per_atom": 68, "magnetic_order": "ferromagnetic"}, "notes_on_the_results": {"notes": ["Among the atoms of Fe, Vzz lies along 4 different directions.", "By Löwdin's projections, Fe's d orbitals hold 6.81 electrons, and dxy + dx²−y² − (dxz + dyz)/2 − dz² is −0.10, with z along the axis of Vzz. These counts move charge from anions to cations, so they compare only between sites with like neighbours, and to about 0.03 electron. A positive imbalance makes Vzz more positive, but uneven p orbitals, which aren't counted, often outweigh it."]}, "run_times": {"this_property": ["r²SCAN single point with electric field gradients (6 atoms, 17×17×17 k-mesh, spin-polarised): 35 s on 16 vCPUs (AMD EPYC).", "r²SCAN single point with electric field gradients (6 atoms, 13×13×13 k-mesh, spin-polarised): 52 s on 4 vCPUs (AMD EPYC).", "r²SCAN single point (6 atoms, 10×10×10 k-mesh, spin-polarised): 33 s on 4 vCPUs (AMD EPYC).", "Together these used 15 vCPU-minutes."]}}